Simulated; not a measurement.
{"material": "amorphous SiO₂/largely crystalline HfO₂ with an oxide layer of 75% V and 25% Be", "family": "dipole layers between amorphous silica and largely crystalline hafnia", "design": {"dopant": "Be", "codopant": "V", "share": 75}, "added_cations_1e14_per_cm2": {"Be": 1.81, "V": 5.44}, "method": "Learned potentials made this structure. NEP89 quenched the two films, and PET-MAD relaxed them, and then, with every mass set to 25 u, melted the middle of the stack at 5000 K, held it at 3200 K for 4.5 ps, cooled it to 1400 K in 9 ps and then to 100 K, and relaxed it. r²SCAN at 500 eV (PAW, Γ point, dipole correction) then relaxed it for up to 12 steps, towards 0.12 eV/Å. Atoms tagged 0 stayed where the potentials put them, and those tagged 2 moved as one body. The undoped stacks' and crystalline oxides' values were calculated beforehand in the DFT code, with the same PAW files. A threshold shift is the vacuum step of a blank, which is the same stack with a layer of HfO₂, less this stack's.", "check_against_measurements": "This method missed its check: for six elements, differences between mean shifts were 0.32 V off, where 0.25 was allowed and predicting no change gives 0.44. That supports a large change's direction, and not its size. The other quantities are unchecked. No measured shift was compared for Be. No measured shift was compared for V.", "limits": "There is no silicon channel, gate metal or fixed charge, and the layer was put at the interface by hand. The potentials have no explicit long-range electrostatics. PET-MAD's energies favour large dipoles more than r²SCAN's do, so it probably exaggerates differences between layers. The slab's free faces can set its gap. The melt's height is fixed by an assumed volume for each oxide, which the added thickness mostly repeats.", "note": "This is one small glass. Its step scatters from glass to glass by 0.6 to 1.2 V, depending on the layer, so only the mean of many is a prediction. A state's shares are as the DFT code divides it among the atoms, and another division would give other shares.", "zero_of_the_shifts": "The blank only adds HfO₂ to HfO₂, which should shift nothing, yet its vacuum step lies 0.26 ± 0.05 V from that of the stack with no layer, for an unknown cause. So the zero of these shifts is unsure by about that much, and those from the blank were mostly more negative than the measured ones.", "threshold_shift_of_all_cells_V": {"mean": 0.0, "standard_error": 0.072, "cells": 127, "mean_from_the_stack_with_no_layer": 0.265}, "r2SCAN": {"vacuum_step_hafnia_less_silica_eV": -1.396, "slab_gap_eV": 2.146, "highest_filled_state_shares": {"O": 0.95, "Si": 0.0, "Hf": 0.05, "V": 0.0, "Be": 0.0}, "lowest_empty_state_shares": {"O": 0.22, "Si": 0.01, "Hf": 0.01, "V": 0.77, "Be": 0.0}, "threshold_shift_V": -0.227, "largest_force_left_eV_per_angstrom": 0.104, "dopants": {"Be": {"effective_coordination_number": 3.22, "oxygen_bond_angstrom": 1.579, "share_of_its_oxygens_on_Si": 0.14, "share_of_its_oxygens_on_Hf": 0.43}, "V": {"effective_coordination_number": 3.8, "oxygen_bond_angstrom": 1.718, "share_of_its_oxygens_on_Si": 0.14, "share_of_its_oxygens_on_Hf": 0.5}}, "Si_O_Si_bridges": 45, "oxygens_on_one_Si": 6, "O_O_bonds": 0}, "structure_from_the_learned_potentials": {"cell_angstrom": [10.5, 10.5, 29.0], "elements": "O Si O Si O O O Si Si Si Si O O O O O O O Si O O O O O O O O Si Si O O O Si Si Si Si O O O O O Si O Si Si O O Si O O O Si Si Si O O Si O O O O O O O O O O Si Si O O Si O O O O Hf O Hf O Hf O O O O O O O Hf O O O O Hf O Hf Hf Hf Hf Hf O O O O O O O O Hf Hf O O O O O O O O Hf Hf O O Hf O Hf O O Hf O Hf O Hf O O Hf O Hf O Hf Hf O Hf O O O O O V V O V O O O O O O O O O O O Be Be V V O O V", "tags": "1110001101110111100011001101110100101100111100011110000000010000010000011221121111111212211212212211222212111121112221121222222221121121221211221111111111111111111111111", "positions_angstrom": [[8.134, 5.062, 11.834], [1.546, 3.865, 13.859], [6.151, 2.612, 9.22], [8.991, 2.382, 6.196], [5.299, 9.043, 7.095], [9.316, 6.219, 5.11], [0.15, 0.93, 15.168], [7.786, 0.815, 11.406], [4.609, 7.704, 7.678], [1.939, 4.932, 11.219], [5.402, 2.344, 10.632], [1.912, 0.399, 10.471], [9.418, 9.768, 7.457], [0.34, 1.221, 12.542], [7.087, 5.282, 9.519], [2.939, 6.243, 11.165], [4.359, 5.174, 9.316], [3.86, 3.095, 7.983], [1.38, 1.75, 6.555], [6.755, 5.609, 5.102], [2.269, 3.828, 12.381], [4.502, 7.698, 9.324], [10.026, 8.776, 5.109], [5.055, 3.831, 5.844], [5.822, 3.695, 11.455], [8.373, 1.385, 9.994], [8.08, 2.36, 7.55], [4.351, 6.429, 10.349], [9.479, 5.832, 11.284], [9.23, 7.362, 11.73], [10.437, 7.407, 7.308], [6.591, 9.583, 16.241], [5.292, 5.45, 5.776], [2.692, 6.386, 6.127], [2.837, 1.122, 9.326], [8.342, 5.941, 8.736], [5.615, 6.271, 11.361], [9.622, 5.665, 9.663], [0.071, 2.704, 6.468], [8.96, 0.892, 5.491], [2.009, 4.266, 9.71], [1.409, 0.097, 11.976], [0.448, 5.361, 11.708], [9.674, 8.829, 11.269], [9.948, 10.167, 5.959], [8.339, 5.241, 7.295], [8.464, 3.611, 5.277], [7.359, 1.659, 8.758], [8.41, 9.823, 11.548], [0.515, 9.258, 12.058], [10.382, 3.386, 13.769], [4.161, 2.634, 6.461], [5.199, 0.071, 7.61], [8.218, 5.172, 5.676], [0.951, 0.298, 5.957], [2.693, 2.35, 5.789], [10.4, 7.28, 5.677], [2.547, 5.174, 7.22], [3.906, 0.121, 8.588], [10.198, 8.799, 9.729], [8.208, 7.57, 8.576], [5.4, 6.366, 7.143], [3.919, 6.022, 5.093], [6.625, 0.3, 8.318], [1.715, 1.569, 8.118], [3.824, 2.043, 10.343], [4.995, 1.237, 6.484], [9.597, 8.398, 8.307], [3.162, 4.442, 8.548], [3.12, 7.67, 7.021], [1.366, 6.71, 5.275], [6.671, 5.045, 11.074], [2.24, 2.707, 14.772], [1.866, 9.773, 23.903], [1.867, 6.275, 23.907], [8.147, 9.854, 19.843], [4.151, 4.377, 19.801], [1.864, 2.772, 23.904], [6.739, 9.804, 18.341], [0.171, 6.474, 20.274], [4.202, 1.048, 19.763], [3.129, 3.882, 17.826], [2.763, 8.125, 18.168], [5.422, 6.271, 20.262], [1.663, 6.562, 16.534], [4.271, 4.525, 21.894], [9.678, 5.769, 17.814], [9.521, 4.53, 21.892], [3.017, 8.024, 23.479], [5.542, 8.058, 18.348], [0.189, 9.792, 20.244], [9.524, 8.023, 21.894], [5.2, 2.751, 16.141], [3.013, 1.023, 23.476], [6.792, 1.026, 22.09], [1.371, 6.452, 18.541], [0.431, 9.773, 22.374], [5.682, 6.274, 22.378], [4.077, 8.034, 19.78], [9.355, 8.118, 19.784], [9.518, 1.029, 21.891], [1.546, 4.525, 22.089], [9.557, 9.777, 23.842], [9.555, 2.777, 23.843], [9.771, 6.943, 15.36], [9.559, 6.275, 23.849], [1.387, 5.305, 14.4], [8.144, 6.178, 19.868], [1.572, 9.825, 18.597], [9.489, 4.542, 19.756], [6.796, 4.526, 22.088], [0.86, 4.513, 18.841], [0.219, 2.606, 20.263], [0.224, 8.202, 18.295], [4.267, 1.024, 21.893], [7.118, 6.274, 23.906], [4.308, 9.776, 23.851], [7.383, 5.998, 16.603], [2.274, 0.744, 14.957], [8.263, 1.025, 23.475], [5.484, 9.822, 20.172], [4.308, 6.272, 23.847], [8.267, 8.024, 23.478], [1.551, 8.024, 22.088], [3.014, 4.522, 23.478], [7.115, 2.777, 23.905], [6.798, 8.023, 22.089], [5.678, 2.776, 22.377], [7.117, 9.773, 23.904], [9.246, 1.149, 19.719], [4.146, 8.141, 15.598], [5.679, 9.774, 22.378], [5.74, 9.421, 13.674], [5.41, 0.81, 18.054], [0.428, 2.775, 22.374], [9.999, 2.981, 17.022], [8.265, 4.525, 23.477], [1.542, 1.024, 22.087], [1.53, 2.645, 18.644], [0.43, 6.276, 22.378], [5.369, 2.752, 20.251], [6.635, 6.393, 18.582], [4.273, 8.03, 21.896], [4.305, 2.774, 23.846], [6.162, 1.053, 11.339], [5.5, 4.749, 18.19], [0.242, 0.943, 18.226], [9.423, 1.539, 16.55], [2.453, 8.083, 15.985], [1.881, 9.748, 16.396], [4.523, 4.177, 16.754], [8.357, 2.952, 19.539], [2.989, 6.167, 19.736], [4.323, 5.284, 15.641], [2.521, 0.073, 13.15], [8.296, 0.804, 17.719], [8.47, 1.891, 15.165], [8.323, 1.727, 12.646], [4.249, 0.466, 15.549], [2.779, 1.045, 18.201], [2.958, 9.786, 20.064], [8.108, 8.023, 18.002], [4.99, 1.344, 16.663], [0.836, 6.514, 15.085], [5.274, 9.479, 15.181], [9.697, 1.853, 13.727], [1.675, 7.937, 14.555], [2.876, 2.758, 20.114], [8.858, 6.786, 16.76]]}, "structure_after_r2SCAN": {"cell_angstrom": [10.5, 10.5, 29.0], "elements": "O Si O Si O O O Si Si Si Si O O O O O O O Si O O O O O O O O Si Si O O O Si Si Si Si O O O O O Si O Si Si O O Si O O O Si Si Si O O Si O O O O O O O O O O Si Si O O Si O O O O Hf O Hf O Hf O O O O O O O Hf O O O O Hf O Hf Hf Hf Hf Hf O O O O O O O O Hf Hf O O O O O O O O Hf Hf O O Hf O Hf O O Hf O Hf O Hf O O Hf O Hf O Hf Hf O Hf O O O O O V V O V O O O O O O O O O O O Be Be V V O O V", "tags": "1110001101110111100011001101110100101100111100011110000000010000010000011221121111111212211212212211222212111121112221121222222221121121221211221111111111111111111111111", "positions_angstrom": [[8.14, 5.141, 11.845], [1.782, 4.045, 13.826], [6.182, 2.617, 9.23], [8.991, 2.382, 6.196], [5.299, 9.043, 7.095], [9.316, 6.219, 5.11], [0.544, 1.154, 15.086], [7.901, 0.892, 11.434], [4.609, 7.704, 7.678], [1.953, 4.993, 11.172], [5.452, 2.367, 10.653], [1.967, 0.389, 10.432], [9.418, 9.768, 7.457], [0.507, 1.32, 12.458], [7.085, 5.302, 9.527], [2.909, 6.329, 11.091], [4.355, 5.18, 9.318], [3.86, 3.095, 7.983], [1.38, 1.75, 6.555], [6.755, 5.609, 5.102], [2.428, 3.946, 12.324], [4.522, 7.716, 9.312], [10.026, 8.776, 5.109], [5.055, 3.831, 5.844], [5.841, 3.735, 11.458], [8.419, 1.401, 9.972], [8.08, 2.36, 7.55], [4.351, 6.454, 10.33], [9.5, 5.88, 11.29], [9.316, 7.416, 11.751], [10.437, 7.407, 7.308], [7.169, 10.0, 16.105], [5.292, 5.45, 5.776], [2.692, 6.386, 6.127], [2.868, 1.146, 9.311], [8.342, 5.941, 8.736], [5.603, 6.302, 11.354], [9.623, 5.693, 9.67], [0.071, 2.704, 6.468], [8.96, 0.892, 5.491], [2.0, 4.277, 9.691], [1.53, 0.145, 11.958], [0.463, 5.362, 11.696], [9.776, 8.883, 11.286], [9.948, 10.167, 5.959], [8.339, 5.241, 7.295], [8.464, 3.611, 5.277], [7.376, 1.65, 8.762], [8.545, 9.906, 11.587], [0.636, 9.302, 12.062], [10.645, 3.534, 13.724], [4.161, 2.634, 6.461], [5.199, 0.071, 7.61], [8.218, 5.172, 5.676], [0.951, 0.298, 5.957], [2.693, 2.35, 5.789], [10.4, 7.28, 5.677], [2.547, 5.174, 7.22], [3.906, 0.121, 8.588], [10.222, 8.804, 9.723], [8.208, 7.57, 8.576], [5.4, 6.366, 7.143], [3.919, 6.022, 5.093], [6.625, 0.3, 8.318], [1.715, 1.569, 8.118], [3.876, 2.042, 10.347], [4.995, 1.237, 6.484], [9.597, 8.398, 8.307], [3.162, 4.442, 8.548], [3.12, 7.67, 7.021], [1.366, 6.71, 5.275], [6.678, 5.089, 11.087], [2.554, 2.95, 14.751], [2.497, 10.182, 23.741], [2.498, 6.684, 23.745], [8.756, 10.226, 19.731], [4.788, 4.779, 19.632], [2.496, 3.181, 23.741], [7.324, 10.213, 18.224], [0.776, 6.859, 20.117], [4.788, 1.454, 19.591], [3.71, 4.33, 17.653], [3.354, 8.483, 18.034], [6.041, 6.664, 20.089], [2.241, 6.875, 16.385], [4.902, 4.934, 21.731], [10.23, 6.178, 17.643], [10.152, 4.939, 21.73], [3.648, 8.432, 23.316], [6.135, 8.457, 18.204], [0.813, 10.202, 20.074], [10.156, 8.431, 21.732], [5.657, 3.088, 15.98], [3.644, 1.432, 23.314], [7.423, 1.434, 21.928], [1.974, 6.826, 18.419], [1.062, 10.182, 22.212], [6.313, 6.683, 22.216], [4.677, 8.424, 19.628], [9.951, 8.51, 19.633], [10.149, 1.438, 21.729], [2.177, 4.934, 21.927], [10.188, 10.186, 23.68], [10.186, 3.186, 23.681], [10.377, 7.434, 15.207], [10.19, 6.683, 23.687], [1.67, 5.504, 14.33], [8.744, 6.578, 19.705], [2.161, 10.2, 18.423], [10.076, 4.937, 19.602], [7.427, 4.935, 21.925], [1.418, 4.898, 18.644], [0.857, 2.983, 20.085], [0.819, 8.576, 18.148], [4.898, 1.433, 21.731], [7.749, 6.683, 23.744], [4.939, 10.184, 23.689], [7.952, 6.476, 16.389], [2.694, 0.987, 14.842], [8.894, 1.434, 23.313], [6.1, 10.236, 20.023], [4.939, 6.681, 23.684], [8.898, 8.433, 23.315], [2.182, 8.433, 21.925], [3.645, 4.931, 23.315], [7.746, 3.185, 23.742], [7.429, 8.432, 21.927], [6.309, 3.185, 22.215], [7.748, 10.182, 23.742], [9.864, 1.53, 19.597], [4.771, 8.468, 15.546], [6.31, 10.182, 22.216], [6.32, 9.738, 13.571], [5.952, 1.172, 17.881], [1.059, 3.184, 22.212], [10.485, 3.355, 16.839], [8.896, 4.934, 23.315], [2.173, 1.433, 21.924], [2.127, 3.05, 18.444], [1.061, 6.684, 22.215], [5.981, 3.159, 20.075], [7.24, 6.805, 18.404], [4.904, 8.439, 21.734], [4.936, 3.183, 23.684], [6.27, 1.125, 11.389], [6.097, 5.177, 17.976], [0.814, 1.326, 18.027], [9.949, 1.873, 16.466], [3.061, 8.344, 15.812], [2.387, 9.98, 16.22], [5.093, 4.569, 16.566], [8.96, 3.336, 19.461], [3.592, 6.546, 19.612], [4.863, 5.632, 15.412], [2.712, 0.216, 13.07], [8.832, 1.204, 17.674], [8.84, 2.075, 15.128], [8.51, 1.852, 12.612], [4.724, 0.776, 15.377], [3.358, 1.434, 17.975], [3.572, 10.196, 19.873], [8.701, 8.436, 17.853], [5.422, 1.68, 16.511], [1.371, 6.822, 14.954], [5.839, 9.834, 15.073], [9.926, 2.008, 13.67], [2.376, 8.13, 14.347], [3.488, 3.16, 19.902], [9.445, 7.218, 16.585]]}, "run_times": ["melt and quench of 2 cells with the learned potential PET-MAD, 64 runs (169 atoms): 3,076 to 5,686 s each on 4 vCPUs (AMD EPYC, Intel Xeon).", "r²SCAN relaxation, 127 runs (169 atoms): 107 to 1,197 s each on 16 vCPUs (AMD EPYC, Intel Xeon).", "HSE06 single point, 4 runs (169 atoms): 589 to 665 s each on 16 vCPUs (AMD EPYC)."]}